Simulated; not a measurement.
{"formula": "InRuSbO6", "space_group": "P4_2nm", "property": "relaxed structure and formation energy", "method": {"name": "r²SCAN", "program": "dft", "known_error": "On oxides and halides in our tests, it missed measured formation enthalpies by 0.07 eV per atom and volumes by 1% on average. Its competing phases and elements may have used any of our builds. Put on one zero, their energies agreed within 0.13 meV per atom in nine of ten, but about one magnetic run in fifty ended in another state."}, "notes": ["A learned potential took the relaxation's first steps, and DFT finished it. No distortion of lower symmetry was looked for, except any that an order of spins or orbitals brings, so the crystal may be unstable against one.", "The values with spin–orbit coupling rest on a further run, with no atom moved and the spins started along c. All the others leave it out.", "The hull is built from a list of measured and predicted phases of these elements, in the same method. Most of those were relaxed by a learned potential and then loosely by DFT, which in a few left the potential's cell as it was.", "In our tests the cohesive energies of 22 transition metals missed by 0.4 eV per atom on average, and a compound carries its elements' errors in proportion.", "A label such as O1 counts that element's sites, in the structure's order.", "Our list of phases has no other structure of this formula, so none was compared.", "Its gap is called direct or indirect in the zone of the magnetic cell, which is twice as large as the crystal's primitive cell and folds its bands.", "The magnetic orders were compared without spin–orbit coupling, which is strong on Ru, and can change which is lowest.", "r²SCAN can choose the wrong magnetic order, or give one to a crystal that really has none."], "caution": "Some of these results are doubtful; see the notes after them.", "values": {"formation_energy_eV_per_atom": -1.502, "energy_above_hull_meV_per_atom": 45, "cohesive_energy_eV_per_atom": 4.64, "band_gap_eV": 0.85, "gap_is_direct": false, "least_direct_gap_eV": 0.92, "density_g_per_cm3": 6.84, "volume_Å3_per_atom": 11.7, "magnetic_order": "antiferromagnetic", "kind_of_order_is_decided_in_this_method": true, "net_moment_μB_per_formula_unit": 0.0, "formation_energy_with_spin_orbit_eV_per_atom": -1.497, "band_gap_with_spin_orbit_eV": 0.85, "dimensions_of_bonding": 3, "is_polar": true, "nearest_neighbours_Å": {"Ru–O": 1.97, "Sb–O": 1.99, "In–O": 2.1}, "neighbours": {"In": "6 O (2 at 2.10, 2 at 2.13 and 2 at 2.16 Å) [InO₆ octahedron, angles 77 to 103°]", "Ru": "6 O (2 at 1.97, 2 at 1.99 and 2 at 2.03 Å) [RuO₆ octahedron, angles 75 to 102°]", "Sb": "6 O (2 at 1.99, 2 at 2.01 and 2 at 2.02 Å) [SbO₆ octahedron, angles 74 to 101°]", "O1": "1 Ru at 1.99 Å, 1 Sb at 2.02 Å and 1 In at 2.10 Å", "O2": "1 Sb at 1.99 Å, 1 Ru at 2.03 Å and 1 In at 2.13 Å", "O3": "1 Ru at 1.97 Å, 1 Sb at 2.01 Å and 1 In at 2.16 Å"}, "shortest_distances_of_other_pairs_Å": {"Ru–Sb": 3.19, "In–Sb": 3.19, "In–Ru": 3.2}, "lowest_mixture_of_other_formulas": [{"formula": "InSbO4", "space_group": "P2_1/c", "share_of_atoms": 0.667, "formation_energy_eV_per_atom": -1.723, "structure_is_from": "Alexandria"}, {"formula": "RuO2", "space_group": "P4_2/mnm", "share_of_atoms": 0.333, "formation_energy_eV_per_atom": -1.193, "structure_is_from": "the Materials Project"}], "energy_above_that_mixture_meV_per_atom": 45}, "structure": {"cell": {"a": 4.69, "c": 9.576}, "sites": [["In", "2a", 0, 0, 0], ["Ru", "2a", 0, 0, 0.3346], ["Sb", "2a", 0, 0, 0.6672], ["O", "4c", 0.1827, 0.1827, 0.499], ["O", "4c", 0.1999, 0.1999, 0.1738], ["O", "4c", 0.2029, 0.2029, 0.8236]], "relaxed_in": "r²SCAN", "before_relaxation": {"source": "a calculated one from the Alexandria database", "space_group": "P4_2nm", "cell": {"a": 4.757, "c": 9.691}, "sites": [["In", "2a", 0, 0, 0], ["Ru", "2a", 0, 0, 0.3348], ["Sb", "2a", 0, 0, 0.6675], ["O", "4c", 0.1823, 0.1823, 0.4976], ["O", "4c", 0.1983, 0.1983, 0.1743], ["O", "4c", 0.2026, 0.2026, 0.8244]]}}, "notes_on_the_results": {"notes": ["Through its 6 O, In shares edges with 1 Ru and 1 Sb, and corners with 4 Ru and 4 Sb. Through its 6 O, Ru shares edges with 1 In and 1 Sb, and corners with 4 In and 4 Sb. Through its 6 O, Sb shares edges with 1 In and 1 Ru, and corners with 4 In and 4 Ru.", "The formation energy is relative to tetragonal In, hcp Ru, rhombohedral Sb and O₂ molecules.", "Without a U, the gap in r²SCAN of a compound with moments on an open d shell can be several times too narrow."]}, "run_times": {"relaxation_and_ground_state": ["The learned potential PET-MAD, first guess at the structure, which DFT may not use (18 atoms): 11 s on 4 vCPUs (AMD EPYC).", "r²SCAN single point, 8 runs (18 atoms): from 14 s (100 k-points, light settings) to 45 s (200 k-points, spin-polarised) on 4 vCPUs (AMD EPYC), summing to 3.9 min.", "r²SCAN single point, 8 runs (spin-polarised): from 12 s (36 atoms, 75 k-points, light settings) to 26 s (36 atoms, 100 k-points) on 16 vCPUs (AMD EPYC), summing to 2.3 min.", "r²SCAN relaxation (18 atoms, 100 k-points, spin-polarised, 6 steps): 14 s on 16 vCPUs (AMD EPYC).", "r²SCAN single point with band energies, 3 runs (36 atoms, spin-polarised): from 19 s (32 k-points, bands at 13 k-points) to 52 s (100 k-points, bands at 36 k-points) on 16 vCPUs (AMD EPYC), summing to 1.8 min.", "r²SCAN+SOC single point with band energies (36 atoms, 32 k-points, bands at 13 k-points): 55 s on 16 vCPUs (AMD EPYC).", "Together these used 1.7 vCPU-hours."]}}